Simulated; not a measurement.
{"formula": "LaMg2Bi2", "space_group": "Cmcm", "property": "orbital make-up of the electronic states", "method": {"name": "r²SCAN+rVV10, with Löwdin's projections of the states", "program": "our DFT code", "known_error": "In our tests on 61 crystals, our DFT code and VASP agreed within 0.05 eV on a centre and 1 point on a share nine times in ten, but another choice of orbitals often changes a share by 10 to 60% of itself, and typically moves a centre by 0.1 eV, or by 0.3 for an early metal's d and 0.7 for a metal's p."}, "notes": ["Our DFT code projects the states on free atoms' orbitals, made orthogonal by Löwdin's method, and our own script averages over energy, so counts and shares are approximate.", "A shell's centre is the mean energy of the middle 80% of its filled states, over all its element's atoms, and its marks are the means around their 10% and 90% points. Its count includes its share of the bonds, so a formally empty shell has one too.", "Energies are from the Fermi level, and states are counted down to −12 eV, or −17 for La 5d, Bi 6s and Bi 6p. A shell may have gaps between its marks, so its centre is a mean and needn't be a level. Weight in a distant band can pull a mark far out, and the centre too.", "Densities of states are of both spins, and are converged to about 5%, except beside narrow peaks and in dips. Those at the Fermi level are averaged over about 0.1 eV, so beside a steep edge they take in its tail.", "The rest of the states lies in shells that aren't named, such as most elements' outer s, or in no orbital, as between the atoms. Most metals' empty p shells aren't projected on, so their neighbours' counts and shares take in part of that weight.", "The d shell of La is wide enough to take in part of the neighbours' states, so its weight in the filled states and at the Fermi level can be too high.", "The f shell of La is empty in the free atom, so its count is mixed in from other states, and its weight in the filled states and at the Fermi level depends much on the projection.", "These states are calculated without spin–orbit coupling, which would split Bi 6p."], "caution": "The crystal's structure or ground state is in some doubt; see the notes after the results.", "values": {"filled_shells": {"La 5d": {"electrons_per_atom": 2.3, "centre_eV": null, "lower_mark_eV": null, "upper_mark_eV": -0.6}, "La 4f": {"electrons_per_atom": 0.2, "centre_eV": -1.59, "lower_mark_eV": -4.5, "upper_mark_eV": -0.3}, "Bi 6s": {"electrons_per_atom": 1.7, "centre_eV": -11.09, "lower_mark_eV": -12.1, "upper_mark_eV": -7.9}, "Bi 6p": {"electrons_per_atom": 3.7, "centre_eV": -2.72, "lower_mark_eV": -4.6, "upper_mark_eV": -1.2}}, "states_at_the_fermi_level_per_eV_per_atom": 0.29, "mean_states_per_eV_per_atom_in_ranges_from_the_fermi_level": {"−1.5 to 0 eV": 0.34, "−0.3 to 0 eV": 0.29, "0 to 0.3 eV": 0.32, "0 to 1.5 eV": 0.63}, "shares_at_the_fermi_level_percent": {"La 5d": 28, "Bi 6p": 28, "La 4f": 5, "Bi 6s": 3, "the rest": 36}, "states_at_the_fermi_level_per_eV_per_atom_of_its_element": {"La 5d": 0.41, "La 4f": 0.077, "Bi 6s": 0.02, "Bi 6p": 0.2}}, "structure": {"cell": {"a": 4.513, "b": 27.728, "c": 4.521}, "sites": [["La", "4c", 0, 0.1566, 0.25], ["Mg", "4c", 0, 0.5418, 0.25], ["Mg", "4c", 0, 0.9607, 0.25], ["Bi", "4c", 0, 0.383, 0.25], ["Bi", "4c", 0, 0.7503, 0.25]], "relaxed_in": "r²SCAN+rVV10", "starting_structure": "a calculated one from the Alexandria database"}, "ground_state": {"method": "r²SCAN+rVV10", "program": "our DFT code", "energy_above_hull_meV_per_atom": 78, "magnetic_order": "none"}, "notes_on_the_results": {"notes": ["Part of La 5d lies far down, among the s bands, which pull its lower mark down to −8.1 eV, and can pull its centre too, which comes out at −2.45 eV, so neither is given as a value.", "Within 1.5 eV of the Fermi level the density of states, per eV and atom and averaged over about 0.1 eV, is highest (1.71) at the upper end of that range. Within 1.5 eV of the Fermi level it is lowest (0.21) at −1.00 eV.", "The remaining notes are on the crystal's structure and ground state.", "Another structure of this formula, one from Alexandria in space group P-3m1, lies 35 meV per atom below the crystal."]}, "run_times": {"this_property": ["Our DFT code, r²SCAN+rVV10 single point with density of states (10 atoms, 8×8×8 k-mesh, 15×15×15 k-mesh for the density of states): 48 s on 16 vCPUs (AMD EPYC)."]}}